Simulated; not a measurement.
{"formula": "La12Y3In", "space_group": "P4/mmm", "property": "Bader charges", "method": {"name": "r²SCAN, with Bader's analysis of the density", "program": "our DFT code", "known_error": "In our tests on over 100 crystals, our DFT code's and VASP's mean charges of an element differed by 0.01 e in the median, and by about 0.3 e at most, in perchlorates, where our DFT code's match a calculation with all the electrons."}, "notes": ["Sites are numbered by element in the order of the structure's list, and are given only where an element's atoms differ by 0.05 e or more.", "A Bader charge is not an oxidation state: in a salt it's usually smaller, and in an alloy it also counts how the atoms share the space.", "Our own script averages the atoms' charges, and gives any maximum of the density on a bond between two like atoms of a non-metal or metalloid to those atoms.", "The remaining notes are on the crystal's structure and ground state.", "r²SCAN can give a metal moments that are too large, or that the real one lacks, and can choose the wrong order."], "caution": "Some of these results are doubtful; see the notes after them.", "values": {"mean_charges_e": null}, "structure": {"cell": {"a": 5.263, "c": 21.1}, "sites": [["La", "1a", 0, 0, 0], ["La", "1b", 0, 0, 0.5], ["La", "2g", 0, 0, 0.2537], ["La", "4i", 0, 0.5, 0.1276], ["La", "4i", 0, 0.5, 0.3821], ["Y", "1c", 0.5, 0.5, 0], ["Y", "2h", 0.5, 0.5, 0.2535], ["In", "1d", 0.5, 0.5, 0.5]], "relaxed_in": "r²SCAN", "starting_structure": "a calculated one from the Alexandria database"}, "ground_state": {"method": "r²SCAN", "program": "our DFT code", "energy_above_hull_meV_per_atom": 5, "magnetic_order": "antiferromagnetic"}, "notes_on_the_results": {"notes": ["A run for this analysis departs from the ground state's: the energy differs by over 25 meV per atom and a moment differs by 0.45 μB. So one of the two isn't converged, or they are in different states. For that reason its figures, which follow, don't count as the crystal's values.", "Bader charges, in e, as each element's mean: La +0.12, Y +0.07 and In −1.65.", "Where an element's atoms differ, their charges by site are: La1 +0.02, La2 +0.38, La3 +0.01, La4 −0.06 and La5 +0.32.", "The atoms' regions have mean volumes, in Å³, of: La 36.5, Y 34.5 and In 42.6."]}, "run_times": {"this_property": ["Our DFT code, r²SCAN single point with Bader charges, 2 runs (32 atoms, 243 k-points, spin-polarised): 6.2 to 8.9 min each on 16 vCPUs (AMD EPYC)."]}}